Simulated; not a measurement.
{"material": "amorphous SiO₂/largely crystalline HfO₂ with an oxide layer of 75% Rb and 25% Ge", "family": "dipole layers between amorphous silica and largely crystalline hafnia", "design": {"dopant": "Rb", "codopant": "Ge", "share": 25}, "added_cations_1e14_per_cm2": {"Ge": 1.81, "Rb": 5.44}, "method": "Learned potentials made this structure. NEP89 quenched the two films, and PET-MAD relaxed them, and then, with every mass set to 25 u, melted the middle of the stack at 5000 K, held it at 3200 K for 4.5 ps, cooled it to 1400 K in 9 ps and then to 100 K, and relaxed it. r²SCAN at 500 eV (PAW, Γ point, dipole correction) then relaxed it for up to 12 steps, towards 0.12 eV/Å. Atoms tagged 0 stayed where the potentials put them, and those tagged 2 moved as one body. The undoped stacks' and crystalline oxides' values were calculated beforehand in the DFT code, with the same PAW files. A threshold shift is the vacuum step of a blank, which is the same stack with a layer of HfO₂, less this stack's.", "check_against_measurements": "This method missed its check: for six elements, differences between mean shifts were 0.32 V off, where 0.25 was allowed and predicting no change gives 0.44. That supports a large change's direction, and not its size. The other quantities are unchecked. No measured shift was compared for Ge. No measured shift was compared for Rb.", "limits": "There is no silicon channel, gate metal or fixed charge, and the layer was put at the interface by hand. The potentials have no explicit long-range electrostatics. PET-MAD's energies favour large dipoles more than r²SCAN's do, so it probably exaggerates differences between layers. The slab's free faces can set its gap. The melt's height is fixed by an assumed volume for each oxide, which the added thickness mostly repeats.", "note": "This is one small glass. Its step scatters from glass to glass by 0.6 to 1.2 V, depending on the layer, so only the mean of many is a prediction. A state's shares are as the DFT code divides it among the atoms, and another division would give other shares.", "zero_of_the_shifts": "The blank only adds HfO₂ to HfO₂, which should shift nothing, yet its vacuum step lies 0.26 ± 0.05 V from that of the stack with no layer, for an unknown cause. So the zero of these shifts is unsure by about that much, and those from the blank were mostly more negative than the measured ones.", "threshold_shift_of_all_cells_V": {"mean": -1.638, "standard_error": 0.102, "cells": 123, "mean_from_the_stack_with_no_layer": -1.373}, "r2SCAN": {"vacuum_step_hafnia_less_silica_eV": -0.399, "slab_gap_eV": 3.958, "highest_filled_state_shares": {"Si": 0.05, "O": 0.93, "Hf": 0.0, "Rb": 0.01, "Ge": 0.0}, "lowest_empty_state_shares": {"Si": 0.06, "O": 0.52, "Hf": 0.15, "Rb": 0.24, "Ge": 0.02}, "threshold_shift_V": -1.454, "largest_force_left_eV_per_angstrom": 0.19, "dopants": {"Ge": {"effective_coordination_number": 4.19, "oxygen_bond_angstrom": 1.793, "share_of_its_oxygens_on_Si": 0.22, "share_of_its_oxygens_on_Hf": 0.67}, "Rb": {"effective_coordination_number": 6.08, "oxygen_bond_angstrom": 2.979, "share_of_its_oxygens_on_Si": 0.53, "share_of_its_oxygens_on_Hf": 0.43}}, "Si_O_Si_bridges": 47, "oxygens_on_one_Si": 3, "O_O_bonds": 0}, "structure_from_the_learned_potentials": {"cell_angstrom": [10.5, 10.5, 29.0], "elements": "Si Si Si O O O O O Si O O O O O O O O O Si O Si O O O Si O O O O O Si O Si O O Si Si O Si Si Si O O O Si O O O Si O O Si O Si Si O O O O O O O O Si O O O Si Si O Si Si Hf O O Hf Hf O Hf O O O O O O Hf O Hf O Hf Hf O O Hf Hf O O O O Hf O O Hf O O O O Hf Hf Hf O Hf O O O O O Hf O O O O O Hf O Hf Hf O Hf O O O Hf O Hf O O O O O Hf O O O O Rb O Rb O Ge Rb O Rb O Ge Rb O Rb O", "tags": "101000110010010110110100101010110101100011110110011011010001100101011000122122212221121222221212122211121121112211112121112121221111222221211121111111111111111", "positions_angstrom": [[4.695, 8.079, 11.194], [5.356, 6.507, 5.717], [5.506, 1.641, 9.058], [4.18, 5.397, 5.556], [1.628, 4.806, 5.484], [1.114, 8.47, 7.651], [4.773, 2.586, 10.14], [4.713, 3.935, 12.356], [8.049, 5.33, 5.929], [6.78, 2.412, 8.382], [0.648, 2.296, 12.75], [6.089, 2.103, 5.865], [2.906, 4.525, 7.78], [3.058, 1.888, 12.244], [0.042, 10.028, 5.852], [8.856, 3.196, 11.652], [4.937, 6.649, 12.002], [6.75, 5.894, 5.124], [2.91, 5.601, 8.985], [5.354, 9.294, 11.971], [1.043, 8.726, 6.059], [5.393, 7.93, 9.717], [2.514, 9.02, 5.5], [9.442, 9.755, 8.185], [0.597, 1.82, 9.365], [4.476, 9.098, 7.403], [3.116, 8.32, 11.043], [7.927, 3.803, 6.437], [1.662, 10.262, 12.234], [8.487, 1.21, 6.634], [9.652, 4.13, 10.581], [2.103, 1.758, 10.013], [0.017, 8.71, 8.809], [10.427, 5.151, 11.638], [3.513, 2.834, 5.843], [1.514, 1.353, 11.605], [9.56, 2.58, 13.02], [0.571, 7.324, 5.398], [4.574, 1.642, 6.216], [4.758, 7.742, 8.237], [4.492, 2.396, 11.718], [10.496, 1.068, 10.678], [6.002, 0.34, 9.888], [5.659, 1.393, 12.289], [0.358, 5.767, 5.837], [0.073, 3.367, 9.508], [0.848, 9.187, 10.056], [5.62, 6.753, 7.3], [9.351, 6.058, 8.363], [1.564, 5.904, 9.861], [8.795, 5.099, 9.577], [4.083, 9.208, 5.822], [3.999, 5.151, 10.1], [1.261, 6.037, 11.455], [9.804, 0.37, 7.056], [9.652, 7.408, 9.196], [4.896, 7.964, 5.098], [0.142, 5.61, 7.458], [4.504, 1.344, 7.821], [7.765, 10.121, 11.888], [2.55, 5.479, 12.288], [0.369, 1.413, 7.761], [4.37, 0.25, 5.398], [4.076, 5.279, 11.708], [9.456, 5.36, 5.102], [0.912, 7.543, 12.024], [3.315, 7.041, 8.403], [1.646, 8.892, 11.399], [6.339, 0.07, 11.489], [8.207, 6.273, 7.249], [3.06, 4.377, 6.157], [7.349, 2.369, 6.846], [6.506, 7.525, 18.481], [9.952, 5.165, 23.846], [6.455, 7.972, 23.901], [8.196, 10.136, 19.755], [1.205, 9.123, 23.47], [9.954, 10.415, 23.847], [8.203, 3.872, 23.475], [4.672, 3.505, 18.09], [1.204, 7.653, 22.08], [1.202, 5.129, 21.888], [2.952, 5.165, 23.842], [9.255, 3.674, 14.285], [7.048, 2.268, 16.043], [2.954, 1.289, 22.372], [9.992, 1.015, 20.174], [8.206, 9.122, 23.475], [6.451, 2.722, 23.902], [6.453, 1.286, 22.377], [1.203, 3.873, 23.47], [8.201, 2.402, 22.088], [9.993, 3.751, 19.946], [2.954, 6.539, 22.372], [8.217, 4.853, 19.731], [4.712, 10.378, 21.889], [8.203, 0.996, 18.304], [2.955, 7.975, 23.897], [4.709, 5.129, 21.89], [4.704, 3.873, 23.472], [1.336, 3.479, 18.165], [2.892, 6.254, 20.194], [1.203, 10.122, 19.755], [8.204, 7.652, 22.086], [2.952, 9.008, 19.919], [6.513, 6.254, 20.201], [8.203, 5.126, 21.892], [2.852, 7.486, 18.503], [9.924, 7.563, 18.704], [3.005, 2.314, 18.685], [4.706, 7.653, 22.084], [9.951, 1.287, 22.374], [4.686, 1.036, 18.209], [10.025, 2.01, 16.421], [1.078, 8.721, 18.185], [8.25, 3.501, 18.157], [8.203, 10.377, 21.892], [6.527, 2.278, 18.433], [6.453, 5.163, 23.849], [9.946, 8.992, 20.119], [4.628, 8.827, 18.073], [8.29, 8.728, 18.196], [1.202, 10.378, 21.888], [10.001, 2.263, 18.478], [9.957, 7.974, 23.898], [4.7, 10.172, 19.722], [4.707, 9.123, 23.472], [1.201, 2.402, 22.081], [1.223, 4.855, 19.755], [6.415, 9.007, 19.893], [6.43, 1.041, 20.173], [9.933, 6.263, 20.25], [6.455, 6.536, 22.376], [4.704, 2.404, 22.082], [9.953, 6.538, 22.373], [6.454, 10.413, 23.85], [2.955, 10.416, 23.84], [4.721, 6.31, 18.362], [2.952, 2.725, 23.896], [8.222, 6.241, 18.216], [4.744, 4.884, 19.742], [3.003, 1.025, 20.259], [9.954, 2.724, 23.899], [6.464, 3.719, 19.903], [1.351, 0.982, 18.267], [8.131, 7.489, 11.513], [4.405, 9.736, 15.208], [1.285, 4.912, 15.678], [6.151, 7.642, 16.369], [4.562, 8.43, 16.263], [6.83, 5.09, 15.815], [3.0, 3.74, 20.088], [7.217, 9.744, 14.642], [8.856, 1.336, 13.866], [8.667, 2.303, 15.403], [4.532, 1.807, 14.996], [3.097, 7.452, 16.422], [1.442, 10.115, 15.618], [1.104, 6.223, 18.239]]}, "structure_after_r2SCAN": {"cell_angstrom": [10.5, 10.5, 29.0], "elements": "Si Si Si O O O O O Si O O O O O O O O O Si O Si O O O Si O O O O O Si O Si O O Si Si O Si Si Si O O O Si O O O Si O O Si O Si Si O O O O O O O O Si O O O Si Si O Si Si Hf O O Hf Hf O Hf O O O O O O Hf O Hf O Hf Hf O O Hf Hf O O O O Hf O O Hf O O O O Hf Hf Hf O Hf O O O O O Hf O O O O O Hf O Hf Hf O Hf O O O Hf O Hf O O O O O Hf O O O O Rb O Rb O Ge Rb O Rb O Ge Rb O Rb O", "tags": "101000110010010110110100101010110101100011110110011011010001100101011000122122212221121222221212122211121121112211112121112121221111222221211121111111111111111", "positions_angstrom": [[4.702, 8.103, 11.169], [5.356, 6.507, 5.717], [5.522, 1.632, 9.037], [4.18, 5.397, 5.556], [1.628, 4.806, 5.484], [1.114, 8.47, 7.651], [4.836, 2.616, 10.104], [4.812, 3.953, 12.326], [8.049, 5.33, 5.929], [6.78, 2.412, 8.382], [0.924, 2.394, 12.512], [6.089, 2.103, 5.865], [2.906, 4.525, 7.78], [3.272, 1.787, 12.181], [0.042, 10.028, 5.852], [8.982, 3.136, 11.607], [4.999, 6.67, 11.958], [6.75, 5.894, 5.124], [2.924, 5.599, 8.988], [5.134, 9.472, 11.851], [1.043, 8.726, 6.059], [5.416, 7.94, 9.701], [2.514, 9.02, 5.5], [9.442, 9.755, 8.185], [0.691, 1.803, 9.344], [4.476, 9.098, 7.403], [3.106, 8.179, 10.98], [7.927, 3.803, 6.437], [1.835, 10.222, 12.166], [8.487, 1.21, 6.634], [9.761, 4.109, 10.567], [2.23, 1.675, 9.914], [0.017, 8.71, 8.809], [10.474, 5.151, 11.645], [3.513, 2.834, 5.843], [1.723, 1.303, 11.516], [9.807, 2.354, 12.824], [0.571, 7.324, 5.398], [4.574, 1.642, 6.216], [4.758, 7.742, 8.237], [4.663, 2.404, 11.685], [10.616, 1.026, 10.643], [6.039, 0.32, 9.806], [5.908, 1.449, 12.17], [0.358, 5.767, 5.837], [0.23, 3.369, 9.518], [0.852, 9.147, 10.058], [5.62, 6.753, 7.3], [9.351, 6.058, 8.363], [1.588, 5.909, 9.873], [8.866, 5.042, 9.556], [4.083, 9.208, 5.822], [4.032, 5.145, 10.082], [1.31, 6.029, 11.471], [9.804, 0.37, 7.056], [9.641, 7.408, 9.193], [4.896, 7.964, 5.098], [0.142, 5.61, 7.458], [4.504, 1.344, 7.821], [7.721, 9.823, 11.74], [2.614, 5.461, 12.277], [0.369, 1.413, 7.761], [4.37, 0.25, 5.398], [4.143, 5.297, 11.686], [9.456, 5.36, 5.102], [0.965, 7.531, 12.078], [3.315, 7.041, 8.403], [1.686, 8.845, 11.362], [6.38, 0.007, 11.392], [8.207, 6.273, 7.249], [3.06, 4.377, 6.157], [7.349, 2.369, 6.846], [7.684, 6.169, 17.638], [11.087, 3.774, 23.025], [7.59, 6.581, 23.08], [9.33, 8.793, 18.939], [2.341, 7.732, 22.65], [11.089, 9.024, 23.026], [9.338, 2.482, 22.654], [5.705, 2.19, 17.346], [2.339, 6.262, 21.259], [2.337, 3.738, 21.067], [4.088, 3.775, 23.021], [9.607, 3.197, 14.279], [7.756, 1.069, 15.598], [4.089, -0.101, 21.551], [11.133, -0.369, 19.347], [9.341, 7.731, 22.654], [7.586, 1.332, 23.081], [7.588, -0.105, 21.556], [2.338, 2.482, 22.649], [9.336, 1.011, 21.268], [11.075, 2.383, 19.092], [4.09, 5.148, 21.551], [9.344, 3.522, 18.887], [5.847, 8.988, 21.068], [9.305, -0.294, 17.526], [4.09, 6.585, 23.076], [5.844, 3.739, 21.069], [5.839, 2.482, 22.651], [2.464, 2.142, 17.376], [4.048, 4.882, 19.348], [2.335, 8.758, 18.936], [9.34, 6.261, 21.265], [4.085, 7.622, 19.09], [7.638, 4.891, 19.372], [9.338, 3.735, 21.071], [3.998, 6.134, 17.66], [11.07, 6.222, 17.887], [4.098, 0.985, 17.947], [5.841, 6.263, 21.263], [11.087, -0.104, 21.554], [5.791, -0.298, 17.454], [10.948, 0.876, 15.617], [2.22, 7.387, 17.344], [9.389, 2.233, 17.168], [9.338, 8.986, 21.071], [7.551, 0.926, 17.669], [7.588, 3.772, 23.028], [11.088, 7.616, 19.309], [5.774, 7.499, 17.256], [9.456, 7.435, 17.346], [2.337, 8.988, 21.067], [11.161, 0.91, 17.659], [11.092, 6.584, 23.077], [5.839, 8.786, 18.927], [5.842, 7.732, 22.652], [2.337, 1.011, 21.26], [2.335, 3.515, 18.945], [7.568, 7.63, 19.057], [7.547, -0.362, 19.388], [11.086, 4.887, 19.425], [7.59, 5.146, 21.555], [5.839, 1.013, 21.262], [11.088, 5.147, 21.553], [7.589, 9.022, 23.03], [4.09, 9.025, 23.02], [5.874, 4.965, 17.522], [4.087, 1.334, 23.075], [9.387, 4.942, 17.436], [5.853, 3.559, 18.938], [4.093, -0.372, 19.444], [11.089, 1.334, 23.078], [7.618, 2.388, 19.068], [2.448, -0.359, 17.425], [8.019, 7.205, 11.613], [5.686, 8.454, 14.433], [2.102, 3.582, 14.84], [7.338, 6.316, 15.55], [5.762, 7.126, 15.457], [6.661, 3.756, 14.882], [4.093, 2.377, 19.35], [8.588, 8.98, 14.604], [9.325, 0.948, 13.433], [9.401, 1.616, 15.212], [5.27, 0.436, 14.607], [4.293, 6.139, 15.57], [2.49, 8.682, 14.913], [2.254, 4.891, 17.428]]}, "run_times": ["melt and quench of 2 cells with the learned potential PET-MAD, 64 runs (159 atoms): 2,054 to 6,371 s each on 4 vCPUs (AMD EPYC, Intel Xeon).", "r²SCAN relaxation, 125 runs (159 atoms): 105 to 773 s each on 16 vCPUs (AMD EPYC, Intel Xeon).", "HSE06 single point, 4 runs (159 atoms): 440 to 1,208 s each on 16 vCPUs (AMD EPYC, Intel Xeon)."]}